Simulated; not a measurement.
{"formula": "La4Au2O9", "space_group": "Pbcn", "property": "orbital make-up of the electronic states", "method": {"name": "r²SCAN, with Löwdin's projections of the states", "program": "our DFT code", "known_error": "In our tests on 61 crystals, our DFT code and VASP agreed within 0.05 eV on a centre and 1 point on a share nine times in ten, but another choice of orbitals often changes a share by 10 to 60% of itself, and typically moves a centre by 0.1 eV, or by 0.3 for an early metal's d and 0.7 for a metal's p."}, "notes": ["Our DFT code projects the states on free atoms' orbitals, made orthogonal by Löwdin's method, and our own script averages over energy, so counts and shares are approximate.", "A shell's centre is the mean energy of the middle 80% of its filled states, over all its element's atoms, and its marks are the means around their 10% and 90% points. Its count includes its share of the bonds, so a formally empty shell has one too.", "What a shell has below the lowest energy that is counted, as in the 2s bands of N, O and F, is left out, so its count can be short.", "Energies are from the valence-band top, and states are counted down to −12 eV. A shell may have gaps between its marks, so its centre is a mean and needn't be a level. Weight in a distant band can pull a mark far out, and the centre too.", "The shares of the highest filled and the lowest empty state are means over any states that are degenerate with them. Those within 0.3 eV can differ, since a flatter band nearby can outweigh that state.", "The rest of the states lies in shells that aren't named, such as most elements' outer s, or in no orbital, as between the atoms. Most metals' empty p shells aren't projected on, so their neighbours' counts and shares take in part of that weight.", "The d shell of La is wide enough to take in part of the neighbours' states, so its weight in the filled states can be too high.", "The f shell of La is empty in the free atom, so its count is mixed in from other states, and its weight in the filled states depends much on the projection.", "r²SCAN puts the empty f levels of La too low, so their share of the lowest empty states can be too high.", "These states are calculated without spin–orbit coupling, which would split Au 5d.", "The remaining notes are on the crystal's structure and ground state.", "In our tests on compounds of Rh, Ir, Pd, Pt or Au with oxygen or a halogen, the gap in r²SCAN was typically 30 to 50% narrower than HSE06's, which may itself be too wide."], "values": {"filled_shells": {"La 5d": {"electrons_per_atom": 1.1, "centre_eV": -2.46, "lower_mark_eV": -4.9, "upper_mark_eV": -0.9}, "La 4f": {"electrons_per_atom": 0.2, "centre_eV": -1.47, "lower_mark_eV": -3.6, "upper_mark_eV": -0.3}, "Au 5d": {"electrons_per_atom": 8.8, "centre_eV": -3.97, "lower_mark_eV": -5.6, "upper_mark_eV": -0.7}, "O 2p": {"electrons_per_atom": 4.8, "centre_eV": -1.99, "lower_mark_eV": -4.8, "upper_mark_eV": -0.4}}, "shares_within_0.3_eV_of_the_valence_band_top_percent": {"O 2p": 72, "Au 5d": 19, "La 5d": 3, "La 4f": 2, "the rest": 4}, "shares_within_0.3_eV_of_the_conduction_band_bottom_percent": {"O 2p": 45, "Au 5d": 35, "La 5d": 9, "La 4f": 3, "the rest": 8}, "shares_of_the_highest_filled_state_percent": {"O 2p": 70, "Au 5d": 22, "La 5d": 2, "La 4f": 2, "the rest": 4}, "shares_of_the_lowest_empty_state_percent": {"O 2p": 43, "Au 5d": 36, "La 5d": 8, "La 4f": 2, "the rest": 11}}, "structure": {"cell": {"a": 12.121, "b": 6.342, "c": 12.123}, "sites": [["La", "8d", 0.0111, 0.243, 0.089], ["La", "8d", 0.1598, 0.1989, 0.7641], ["Au", "8d", 0.229, 0.4217, 0.511], ["O", "4c", 0, 0.0228, 0.25], ["O", "8d", 0.0799, 0.391, 0.5859], ["O", "8d", 0.1181, 0.0554, 0.9475], ["O", "8d", 0.1643, 0.4436, 0.356], ["O", "8d", 0.1991, 0.1189, 0.1566]], "relaxed_in": "r²SCAN", "starting_structure": "a measured one from the Crystallography Open Database"}, "ground_state": {"method": "r²SCAN", "program": "our DFT code", "energy_above_hull_meV_per_atom": 7, "magnetic_order": "none"}, "run_times": {"this_property": ["Our DFT code, r²SCAN single point with density of states (60 atoms, 36 k-points, 225-point k-mesh for the density of states): 3.9 min on 16 vCPUs (AMD EPYC)."]}}